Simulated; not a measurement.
{"property": "binding of a point defect to a dislocation", "host": "C", "host_structure": "diamond-cubic", "dislocation": "Frank partial of interstitial type", "burgers_vector": "1/3⟨111⟩, 2.06 Å long", "line": "⟨110⟩", "fault_plane": "{111}", "form": "5/7 ring, with every atom fourfold (rings as seen along the line)", "defect": "interstitial Li", "series": ["Interstitials at the Frank partial of interstitial type in diamond, by defect", "Interstitial Li at the dislocations of diamond, by dislocation", "Interstitial Li at the Frank partial of interstitial type in diamond-cubic elements, by host"], "definition": "The defect's energy in the perfect crystal less that at its best place found at the core, each over the same cell without it, so that a positive value means attraction. The defect is defined by the atoms added and removed, and may take any shape. The main value has the Fermi level at the middle of each method's own gap, and on each side the charge that HSE06 makes stable there, among those found. The cores' own bands keep their filling.", "cell": "A periodic cell of 624 atoms, 10.1 Å long along the line, has two straight dislocations of opposite sign, joined by a ribbon of extrinsic stacking fault. Each lies 13 Å from the nearest other, and the cell was strained to cancel its mean stress, except along the line. One dislocation takes the defect.", "method": "Plane-wave PAW DFT in our DFT code, at 0 K, with no vibrations or spin–orbit coupling. Every run has a cutoff of 330 eV (the middle of its fade, and below the program's default for many elements) and Gaussian smearing of 0.01 eV. r²SCAN relaxed the structures, at its own lattice. The values in HSE06 and a dielectric-dependent r²SCAN hybrid (17.3% exact exchange, which is 1/ε∞ in r²SCAN) are single points on those. Each supercell's energy follows our DFT code's search for lower electronic states, magnetic ones included. The reference is a perfect supercell of 576 atoms with the same length along the line. Forces are under 0.02 eV/Å, at the k-point (¼, ¼, ¼). Charged cells have Kumagai and Oba's correction, with r²SCAN's static permittivity (a mean of 5.8), and the two cells are aligned by the potential at the atoms farthest from the cores. A charge counts only where our own test finds its carriers bound to the defect, and not spread through the cell or along a core. A carrier that only a hybrid's own relaxation would trap is missed.", "search": "At the core the learned potential PET-MAD made 96 relaxations, from unlike hollows and other places and from random leaps. At each charge of the main search another learned potential relaxed 76 starts. In 320 more in all, the interstitial had changed places with a near atom. DFT relaxed 43 structures: the lowest of those, and at other charges its own lowest. The perfect crystal was searched likewise, with 2 in DFT.", "known_errors": "This kind of calculation missed its small check against measurements. In Si, r²SCAN binds neutral O 44% and neutral B 90% more strongly than measured, and neutral Au 53% more weakly, though measurements average over sites. A weaker check of sites, mostly against images of nitride alloys, passed with 9 of 10: in eight cases in GaN, AlN and diamond (four from one experiment) r²SCAN puts the solute on the observed side of the core, as its size alone would, and in GaN it picks the dislocation that gathers more Al, but not the one that gathers more Mg. Binding energies in other hosts, and the charge levels, are unchecked. In 15 repeats, a cell with 1.8 times the atoms changed r²SCAN's binding by 0.025 eV (3%) on average, and by up to 0.08 eV (20%) for a charged dopant in GaAs. In 5, a longer line changed it by 0.016 eV (1%) on average. In 29 random cases, two searches from different seeds, one twice as wide and neither with exchanges of atoms, gave main values within 0.05 eV in 25. For a vacancy and an interstitial in SiC they differed by 0.6 and 0.7 eV (19 and 66%). In 6 cases the energy at some charge differed by over 0.1 eV, so the other charges and the levels are less sure. On 67 bindings in 14 semiconductors, r²SCAN in VASP differed by 0.024 eV (2%) on average, and at most by 0.18 eV (43%), for Cu in InP. That leaves out five in which VASP ended in another spin state, and those in which it gave no value. In 58 tests of r²SCAN, PBEsol and RPBE on small cells, these settings gave forces within 0.5% of those at 600 eV with the default cores.", "doubts": ["Some of these results are doubtful; see the notes after them."], "charge": {"at_the_core": 0, "in_the_perfect_crystal": 1}, "binding_energy_eV": {"r²SCAN": 5.22, "HSE06": 5.01, "dielectric-dependent r²SCAN hybrid": 5.26}, "agreement": "All find attraction. They span 0.25 eV, or 5% of their mean size.", "by_charge": {"+3": {"r²SCAN at the core": "leaves holes in a band", "r²SCAN in the perfect crystal": "not calculated"}, "+2": {"r²SCAN at the core": "11 C at 1.95–2.38 Å, 1.0 μB, but not stable while the clean core is neutral, so the core itself may hold these carriers", "r²SCAN in the perfect crystal": "not calculated"}, "+1": {"r²SCAN at the core": "11 C at 1.95–2.39 Å, 0.0 μB", "r²SCAN in the perfect crystal": "10 C at 1.63–1.84 Å, 0.0 μB", "binding_eV": {"r²SCAN": 3.74, "HSE06": 3.55}}, "0": {"r²SCAN at the core": "8 C at 1.83–2.27 Å, 1.0 μB", "r²SCAN in the perfect crystal": "leaves electrons in a band"}, "−1": {"r²SCAN at the core": "8 C at 1.82–2.11 Å, 0.0 μB", "r²SCAN in the perfect crystal": "not calculated"}, "−2": {"r²SCAN at the core": "8 C at 1.83–2.22 Å, 1.0 μB, but not stable while the clean core is neutral, so the core itself may hold these carriers", "r²SCAN in the perfect crystal": "not calculated"}}, "charge_levels": {"about": "Transitions between the charges that count, in eV above the perfect crystal's valence edge, so with no shallow, hydrogen-like ones. HSE06 has only the charges that r²SCAN makes stable, or nearly so, in or near its gap, at the core or in the crystal. The core's are given only within the window in which the clean core stays neutral, as judged by the clean array's bands and by opening a bond to trap two carriers. Here it's narrowed by a deeper trap, which separate runs found by relaxing a guest's charged form without the guest.", "r²SCAN": {"crystal's_gap": 4.38, "in_the_perfect_crystal": "none found", "window": [0.14, 3.3], "at_the_core": {"+1/0": 0.72, "0/−1": 2.57}, "binding_eV_with_the_Fermi_level_at_the_window's_ends": [3.74, 7.06]}, "HSE06": {"crystal's_gap": 5.29, "in_the_perfect_crystal": "none found", "window": [0.15, 3.95], "at_the_core": {"+1/0": 1.18, "0/−1": 2.93}, "binding_eV_with_the_Fermi_level_at_the_window's_ends": [3.55, 7.34]}}, "by_place": {"about": "r²SCAN's binding at each unlike place that it relaxed, with the charge +1 there and in the perfect crystal.", "columns": ["x from the core's middle (Å)", "y", "the clean site's volume (% over the crystal's)", "nearest atoms", "binding (eV)"], "rows": [[-1.2, -0.2, 10.4, "11 C at 1.95–2.39 Å", 3.74], [-1.3, -0.5, 8.6, "9 C at 1.84–2.28 Å", 3.42], [0.2, -1.3, 4.2, "9 C at 1.77–2.21 Å", 2.89], [-0.8, 0.7, 9.5, "11 C at 1.79–2.18 Å", 2.77], [-1.9, 0.3, 10.5, "11 C at 1.79–2.20 Å", 2.66], [-0.7, 0.9, 9.4, "10 C at 1.72–2.08 Å", 2.35], [0.5, -1.6, 4.9, "10 C at 1.72–2.09 Å", 1.89]]}, "structures_in_r²SCAN": {"about": "Of the main states. Atoms are given in Å from the guest, with z along the line, and at the core y normal to {111}. The crystal's nearest neighbours are 1.54 Å apart. An interstitial's clean site is the six nearest atoms of the clean cell. A Löwdin charge depends on its basis, and suits only a comparison of the two places.", "clean_core": {"period_ang": 2.52, "in_5.03_ang_of_line": {"rings_of_3_4_5_or_7_atoms": {"5": 4, "7": 6}, "atoms_without_their_four_usual_neighbours": {}}, "shortest_and_longest_bonds_ang": {"C–C": [1.44, 1.8]}, "least_and_greatest_bond_angle_deg": [94, 130]}, "at_the_core": {"ang_from_the_core's_middle": 1.4, "side": "away from the extra half-plane (stretched)", "clean_site's_Voronoi_volume_percent_over_the_crystal's": 8.6, "electron's_potential_energy_at_the_clean_site_over_the_far_atoms'_eV": -0.23, "nearest_atoms": "8 C at 1.83–2.27 Å", "host_atoms_that_moved_over_0.3_bonds": 5, "Lowdin_charge_e": 0.82, "moment_added_to_the_cell_muB": 1.0, "atoms": ["Li 0.00 0.00 0.00", "C 0.59 -0.55 -1.64", "C 0.58 -0.51 1.66", "C -0.42 0.49 -1.90", "C -0.45 0.55 1.88", "C 0.51 -2.08 0.05", "C -1.82 -0.07 -1.33", "C 1.82 0.18 1.33", "C 1.82 0.16 -1.35", "C -1.83 -0.05 1.37", "C 2.09 1.02 -0.01", "C -1.02 -2.29 0.04", "C -2.49 0.49 0.02", "C -0.27 2.19 -1.34", "C -0.28 2.21 1.32", "C -1.77 -1.70 -1.23"]}, "in_the_perfect_crystal": {"nearest_atoms": "10 C at 1.63–1.84 Å", "host_atoms_that_moved_over_0.3_bonds": 0, "Lowdin_charge_e": 0.83, "moment_added_to_the_cell_muB": 0.0, "charge_correction_eV": 0.21, "atoms": ["Li 0.00 0.00 0.00", "C -0.77 0.54 1.33", "C -0.77 0.54 -1.33", "C 1.53 0.54 0.00", "C 0.00 -1.63 0.00", "C 0.75 1.06 1.30", "C 1.50 -1.06 0.00", "C -0.75 -1.06 1.30", "C 0.75 1.06 -1.30", "C -0.75 -1.06 -1.30", "C -1.50 1.06 0.00"]}}, "notes_on_the_results": {"doubts": ["Atoms over two bonds from the defect moved by up to 1.3 Å, so the core has shifted or been rebuilt, and the value holds for one defect in each 10 Å of line."]}, "run_times": ["r²SCAN relaxation of the host alone in the dipole's cell, with a search for lower electronic states, in our DFT code (624 atoms): 456 s on 8 vCPUs (AMD EPYC).", "a search of a defect's sites and shapes, with the learned potential PET-MAD, 2 runs (576 to 624 atoms): 416 to 603 s each on 16 vCPUs (AMD EPYC, Intel Xeon).", "r²SCAN relaxation of the defect in the dipole's cell, with a search for lower electronic states, in our DFT code, 43 runs (625 atoms): 16 to 114 s each on one H100.", "relaxations with a learned potential, and not DFT, 17 runs (577 to 625 atoms): 7 to 31 s each on one shared H100.", "r²SCAN relaxation of the host after the guest has left, in the dipole's cell, with a search for lower electronic states, in our DFT code, 10 runs (624 atoms): 21 to 75 s each on one H100.", "HSE06 single point of the defect in the dipole's cell, with a search for lower electronic states, in our DFT code, 5 runs (625 atoms): 27 to 46 s each on one H100.", "HSE06 single point of the host alone in the dipole's cell, with a search for lower electronic states, in our DFT code (624 atoms): 30 s on one H200.", "r²SCAN relaxation of carriers that the clean core traps, in the dipole's cell, with a search for lower electronic states, in our DFT code, 2 runs (624 atoms): 412 to 2,054 s each on 8 vCPUs (AMD EPYC).", "dielectric-dependent r²SCAN hybrid single point of the defect in the dipole's cell, with a search for lower electronic states, in our DFT code (625 atoms): 74 s on one H100.", "dielectric-dependent r²SCAN hybrid single point of the host alone in the dipole's cell, with a search for lower electronic states, in our DFT code (624 atoms): 30 s on one H200.", "r²SCAN relaxation of the host alone in the perfect supercell, with a search for lower electronic states, in our DFT code (576 atoms): 261 s on 8 vCPUs (AMD EPYC).", "r²SCAN relaxation of the defect in the perfect supercell, with a search for lower electronic states, in our DFT code, 2 runs (577 atoms): 13 to 21 s each on one H100.", "HSE06 single point of the defect in the perfect supercell, with a search for lower electronic states, in our DFT code (577 atoms): 23 s on one H100.", "HSE06 single point of the host alone in the perfect supercell, with a search for lower electronic states, in our DFT code (576 atoms): 25 s on one H200.", "dielectric-dependent r²SCAN hybrid single point of the defect in the perfect supercell, with a search for lower electronic states, in our DFT code (577 atoms): 28 s on one H100.", "dielectric-dependent r²SCAN hybrid single point of the host alone in the perfect supercell, with a search for lower electronic states, in our DFT code (576 atoms): 42 s on one H200."]}